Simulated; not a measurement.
{"formula": "(NH4)2V3O8", "space_group": "P4bm", "property": "electric field gradients and quadrupole couplings", "method": {"name": "r²SCAN+U+rVV10 (U = 1 eV on V)", "program": "dft", "known_error": "In our tests on 74 crystals, none a known magnet or with a U, 83 quadrupole couplings lay typically 10% from the measured ones, but small ones can be far off, and in four salts with nearly degenerate d orbitals Fe's Mössbauer splittings were mostly 1.6 to 3 times too large."}, "notes": ["The gradients are for atoms at rest. Vzz is the tensor's principal value of largest size. A coupling is the size of eQVzz/h, for the isotope's tabulated quadrupole moment Q (Stone, IAEA, INDC(NDS)-0833, 2021). A site's number counts its element's sites in the structure's order.", "The gradients are those of the magnetic state, whose order, uneven filling of the orbitals or slight distortion can give a site a gradient or an asymmetry that the structure's symmetry forbids. Where it makes a site's atoms differ, the largest is given. An NQR line leaves out the hyperfine field of that order, which would split it.", "Our tests had no ²H, and no ¹⁴N in a molecule. Where water or a CH₃, NH₃ or NH₄ group turns, a measured coupling is an average, and can be far smaller.", "The remaining notes are on the crystal's structure and ground state.", "r²SCAN+U+rVV10 can choose the wrong magnetic order, or give one to a crystal that really has none.", "A U can give moments to a compound with one d electron that really has none, as it does the metal SrVO₃, and VO₂, whose ions really pair."], "caution": "Some of these results are doubtful; see the notes after them.", "structure": {"cell": {"a": 8.867, "c": 5.445}, "sites": [["N", "4c", 0.1734, 0.6734, 0], ["H", "4c", 0.107, 0.607, 0.1087], ["H", "4c", 0.2436, 0.7436, 0.1008], ["H", "8d", 0.1065, 0.7394, 0.8905], ["V", "2a", 0, 0, 0.5357], ["V", "4c", 0.3674, 0.8674, 0.5387], ["O", "2a", 0, 0, 0.2427], ["O", "2b", 0.5, 0, 0.6577], ["O", "4c", 0.3724, 0.8724, 0.2378], ["O", "8d", 0.0818, 0.1934, 0.6467]], "relaxed_in": "r²SCAN+U+rVV10 (U = 1 eV on V)", "starting_structure": "a measured one from the Crystallography Open Database"}, "values": {"sites": {"N": {"Vzz_1e21_V_per_m2": -0.55, "asymmetry": 0.22, "isotope": "14N", "quadrupole_coupling_size_MHz": 0.272, "highest_NQR_line_MHz": 0.219}, "H1": {"Vzz_1e21_V_per_m2": 3.18, "asymmetry": 0.04, "isotope": "2H", "quadrupole_coupling_size_MHz": 0.22, "highest_NQR_line_MHz": 0.167}, "H2": {"Vzz_1e21_V_per_m2": 2.6, "asymmetry": 0.02, "isotope": "2H", "quadrupole_coupling_size_MHz": 0.18, "highest_NQR_line_MHz": 0.136}, "H3": {"Vzz_1e21_V_per_m2": 3.09, "asymmetry": 0.02, "isotope": "2H", "quadrupole_coupling_size_MHz": 0.214, "highest_NQR_line_MHz": 0.161}, "V1": {"Vzz_1e21_V_per_m2": 7.45, "asymmetry": 0.0, "Vzz_axis": "along c (towards a neighbouring O)", "isotope": "51V", "quadrupole_coupling_size_MHz": 9.36, "highest_NQR_line_MHz": 2.01}, "V2": {"Vzz_1e21_V_per_m2": 2.99, "asymmetry": 0.29, "Vzz_axis": "towards a neighbouring O", "isotope": "51V", "quadrupole_coupling_size_MHz": 3.76, "highest_NQR_line_MHz": 0.799}, "O1": {"Vzz_1e21_V_per_m2": -0.86, "asymmetry": 0.0, "isotope": "17O", "quadrupole_coupling_size_MHz": 0.534, "highest_NQR_line_MHz": 0.16}, "O2": {"Vzz_1e21_V_per_m2": 3.52, "asymmetry": 0.06, "isotope": "17O", "quadrupole_coupling_size_MHz": 2.18, "highest_NQR_line_MHz": 0.654}, "O3": {"Vzz_1e21_V_per_m2": -1.69, "asymmetry": 0.95, "isotope": "17O", "quadrupole_coupling_size_MHz": 1.05, "highest_NQR_line_MHz": 0.279}, "O4": {"Vzz_1e21_V_per_m2": 2.95, "asymmetry": 0.79, "isotope": "17O", "quadrupole_coupling_size_MHz": 1.82, "highest_NQR_line_MHz": 0.5}}}, "ground_state": {"method": "r²SCAN+U+rVV10", "program": "dft", "energy_above_hull_meV_per_atom": 35, "magnetic_order": "ferromagnetic", "kind_of_order_is_decided_in_this_method": false}, "notes_on_the_results": {"notes": ["By Löwdin's projections, V1's d orbitals hold 3.26 electrons, and dxy + dx²−y² − (dxz + dyz)/2 − dz² is +0.25, with z along the axis of Vzz; V2's d orbitals hold 3.27 electrons, and dxy + dx²−y² − (dxz + dyz)/2 − dz² is +0.12, with z along the axis of Vzz. These counts move charge from anions to cations, so they compare only between sites with like neighbours, and to about 0.03 electron. A positive imbalance makes Vzz more positive, but uneven p orbitals, which aren't counted, often outweigh it.", "Where the asymmetry is near 1, Vzz's sign and axis say little.", "The remaining notes are on the crystal's structure and ground state.", "The magnetic order is undecided, since the lowest states are too close to rank with confidence.", "The electrons with a U may settle in several states, and this is the lowest that a search found in this cell."]}, "run_times": {"this_property": ["r²SCAN+U+rVV10 single point with electric field gradients (42 atoms, 128 k-points, spin-polarised): 55 s on 16 vCPUs (AMD EPYC).", "r²SCAN+U+rVV10 single point (42 atoms, 128 k-points, spin-polarised): 69 s on 16 vCPUs (AMD EPYC).", "Together these used 33 vCPU-minutes."]}}